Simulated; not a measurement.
{"formula": "Y2Pd2In", "space_group": "P4/mbm", "property": "vacancy", "of": {"defect": "Y vacancy", "charge": 0}, "method": {"name": "r²SCAN supercell, relaxed in a fixed cell", "program": "dft", "known_error": "In 25 pure metals the vacancy's energy was 0.3 eV from the measured one on average and up to 1.1 eV off; no alloy or metallic compound was checked, and of magnetic compounds only two oxides, whose O vacancies were 0.3 and 0.9 eV too high."}, "notes": ["It is in a supercell of 60 atoms that repeats every 10.9 Å.", "In the compound the chemical potential of Y is at most its element's, and wherever it is lower, the vacancy costs less by as much."], "caution": "The crystal's structure or ground state is in some doubt; see the notes after the results.", "values": {"formation_energy_with_its_atom_put_in_its_element_eV": 3.26, "the_same_with_no_atom_moved_eV": 3.55, "element_as": "hcp Y (space group P6_3/mmc, ferromagnetic in r²SCAN, unlike the real metal; the moments lower that metal by about 40 meV per Y atom)", "change_of_net_moment_muB": 0.0}, "structure": {"cell": {"a": 7.709, "c": 3.701}, "sites": [["Y", "4g", 0.1746, 0.6746, 0], ["Pd", "4h", 0.3726, 0.8726, 0.5], ["In", "2b", 0, 0, 0.5]], "relaxed_in": "r²SCAN", "starting_structure": "a calculated one from the Materials Project"}, "ground_state": {"method": "r²SCAN", "program": "dft", "energy_above_hull_meV_per_atom": 0, "magnetic_order": "none"}, "notes_on_the_results": {"notes": ["Relaxing moves the nearest atoms: 6 Pd by between 2.06 Å inwards and 0.14 Å outwards; 4 In by between 0.11 Å inwards and 0.02 Å outwards. The distances that shorten by 0.4 Å or more, to under 3.6 Å, are 1 Pd–Pd from 3.70 to 2.80 Å, 1 Pd–Pd from 4.29 to 2.88 Å, 1 In–Pd from 4.79 to 2.99 Å, 1 Pd–Pd from 5.67 to 2.98 Å, 1 Pd–Pd from 4.63 to 3.06 Å and 1 Pd–Pd from 3.70 to 3.11 Å.", "A learned potential (PET-OMat) gave DFT its first guess. It also pushed the atoms around this vacancy to look for other minima, and the lowest that it reached in that way led DFT to the form that counts. Such a search can miss a still lower one. Also relaxed: the same site from its first guess, 0.08 eV higher (its largest move is Pd's 0.26 Å and its shortest new contact is Pd–Pd at 3.27 Å).", "The remaining notes are on the crystal's structure and ground state.", "Learned potentials relaxed some other structures of this formula and put them higher, and DFT didn't calculate them, so one may still be lower."]}, "run_times": {"this_property": ["The learned potential PET-OMat, relaxations of a supercell with a vacancy (59 atoms, 1 defect position): 30 s on 16 vCPUs (AMD EPYC).", "r²SCAN relaxation in a fixed cell, 3 runs (3×3×3 k-mesh): from 65 s (59 atoms, 4 steps) to 2.6 min (59 atoms, 5 steps) on 16 vCPUs (AMD EPYC), summing to 5.9 min.", "r²SCAN single point, 7 runs (59 atoms): from 46 s (3×3×3 k-mesh) to 4.3 min (108 k-points) on 16 vCPUs (AMD EPYC), summing to 17 min.", "r²SCAN single point, 2 runs (10 atoms): 10 s (162 k-points) and 21 s (648 k-points) on 4 vCPUs (AMD EPYC).", "Together these used 6.2 vCPU-hours.", "Its runs, timed or not, include those on the perfect crystal, but not any shared ones behind its element's energy."]}}